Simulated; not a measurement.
{"formula": "Zn4SeS3", "space_group": "P-43m", "property": "a dopant's or impurity's charge states, levels and formation energy", "of": {"defect": "interstitial O"}, "series": ["Guests between the atoms in Zn4SeS3 (P-43m)", "O between the atoms in different crystals"], "results": {"r²SCAN": {"method": {"name": "r²SCAN supercell at one k-point, searched from several starting structures in PBEsol, corrected for its size, and set against HSE06's band edges, with the energies of the states that are stable or nearly so from a larger supercell of 96 atoms", "program": "VASP 6.6.1 for the supercells and the alignment of the band edges, and our DFT code for the host's permittivities, gap in HSE06 and competing phases, with our own scripts for the search, the relaxations and the size correction", "known_error": "As it's run here, against 10 measured levels of interstitials (all in Si or Ge), this method was 0.08 eV off on average, or 7% of the gap (18% at worst), where guessing mid-gap is 27% off. Any that it didn't find in the gap (2) count as at its edge. That passed our mark. The tests of the method as it's run here weren't blind: the calculation, and our rules for which values count, were refined after results on those cases had been seen, though nothing was fitted to them. Formation energies were checked only for 8 interstitial 3d metals in Si, and were 0.43 eV (16%) from measured ones on average, and mostly too low.", "formation_energies": "They are VASP's, all raised by 0.10 eV, which is our DFT code's difference from it on single points at a charge of 0, each with its own elements. That is because VASP's PAW files here are lighter."}, "values": {"host_band_gap_in_HSE06_eV": 3.03, "stable_charges": [1, 0, -2], "transition_levels": [{"charges": "+1/0", "above_valence_band_eV": 0.39, "below_conduction_band_eV": 2.64}, {"charges": "0/-2", "above_valence_band_eV": 1.78, "below_conduction_band_eV": 1.25}], "formation_energy_with_fermi_level_at_valence_band_top_eV": {"+2": 1.68, "+1": 1.58, "0": 1.97, "-2": 5.54}, "formation_energy_with_fermi_level_in_mid_gap_eV": 1.97, "growth_for_these_energies": {"favours_the_defect": "most", "chemical_potentials_from_elements_at_0_K_eV": {"O": -1.85}, "in_equilibrium_with": ["the phases into which the crystal would decompose, in its place", "solid ZnS from the Materials Project", "solid ZnSO₄ from the Materials Project"]}, "unpaired_electrons": {"+1": 1, "0": 0, "-2": 0}}, "bader_charges": {"method": "Bader's partition of r²SCAN's density in our DFT code, on VASP's structures and spins, in units of e. They are usually much smaller than formal charges.", "by_the_cell's_charge": {"+1": {"guest": -1.21, "nearest_neighbours": [{"element": "S", "count": 1, "mean_charge": 0.45, "in_the_perfect_crystal": -0.97}]}, "0": {"guest": -1.2, "nearest_neighbours": [{"element": "Zn", "count": 1, "mean_charge": 1.04, "in_the_perfect_crystal": 0.94}, {"element": "S", "count": 1, "mean_charge": -0.01, "in_the_perfect_crystal": -0.97}]}, "−2": {"guest": -1.29, "nearest_neighbours": [{"element": "Zn", "count": 4, "mean_charge": 1.05, "in_the_perfect_crystal": 0.93}]}}}, "second_code": {"method": "Our DFT code repeated the stable states in r²SCAN as single points on VASP's structures and spins, with its own PAW files and its own energies of the elements. It then searched each for a lower electronic state, with the spin free and the atoms held. The structures, the band edges, any change in a larger supercell and any hydrogen-like estimate are taken from the first calculation, so those aren't checked.", "levels_above_valence_band": {"(+1/0)": {"VASP_eV": 0.39, "dft_eV": 0.38, "difference_as_percent_of_the_gap": -0.3}, "(0/−2)": {"VASP_eV": 1.78, "dft_eV": 1.75, "difference_as_percent_of_the_gap": -1.2}}, "formation_energy_from_the_elements_in_mid_gap": {"VASP_eV": 0.01, "dft_eV": 0.12}, "search_by_charge": {"+1": "It found no state more than 0.05 eV lower.", "0": "It found no state more than 0.05 eV lower.", "−2": "It found no state more than 0.05 eV lower."}}, "g0w0": {"method": "Our DFT code ran G₀W₀ from r²SCAN, without spin–orbit coupling, on the host's own cell, with a k-mesh of 3×3×3, and on the defect's closed shells, with the supercell's 48 sites and one k-point. A closed shell's quasiparticle gives the level with the atoms held, and our own code corrects that for the cell's size, taking its charge as a point. VASP's energy of the relaxation that follows is added where an electron leaves, and subtracted where one arrives. A level that takes several electrons at once is the mean of its steps. These levels weren't converged in the cell's size or checked against measurements, and a d or f level can depend strongly on the functional from which G₀W₀ starts.", "host's_gap_eV": 3.4, "levels": {"(+1/0)": {"r²SCAN's_level_as_percent_of_HSE06's_gap": 13, "G₀W₀'s_level_above_its_valence_band_eV": 0.41, "as_percent_of_its_gap": 12, "steps": [{"from_charge": 0, "to_charge": 1, "G₀W₀'s_level_with_the_atoms_held_eV": 0.07, "r²SCAN's_relaxation_energy_eV": 0.34, "change_in_a_larger_supercell_eV": 0.01}]}, "(0/−2)": {"r²SCAN's_level_as_percent_of_HSE06's_gap": 59, "G₀W₀'s_level_above_its_valence_band_eV": 2.03, "as_percent_of_its_gap": 60, "steps": [{"from_charge": 0, "to_charge": -1, "G₀W₀'s_level_with_the_atoms_held_eV": 4.6, "r²SCAN's_relaxation_energy_eV": 1.72, "change_in_a_larger_supercell_eV": -0.02}, {"from_charge": -2, "to_charge": -1, "G₀W₀'s_level_with_the_atoms_held_eV": 1.0, "r²SCAN's_relaxation_energy_eV": 0.2}]}}}}, "HSE06": {"method": {"name": "HSE06 supercell at one k-point, with the atoms relaxed from where r²SCAN left them after a search in PBEsol, and corrected for its size, with r²SCAN's changes of energy in a larger supercell of 96 atoms", "program": "Our DFT code, after the semilocal runs in VASP 6.6.1, with our own scripts for the search, the relaxations and the size correction", "known_error": "As it's run here, against 9 measured levels of interstitials (all in Si or Ge), this method was 0.13 eV off on average, or 12% of the gap (28% at worst), where guessing mid-gap is 26% off. Any that it didn't find in the gap (2) count as at its edge. That missed our pass mark, since it lacked over a fifth of the levels. It gave no value for 1 more. The tests of the method as it's run here weren't blind: the calculation, and our rules for which values count, were refined after results on those cases had been seen, though nothing was fitted to them."}, "values": {"host_band_gap_eV": 3.03, "stable_charges": [2, 1, 0, -2], "transition_levels": [{"charges": "+2/+1", "above_valence_band_eV": 0.1, "below_conduction_band_eV": 2.93}, {"charges": "+1/0", "above_valence_band_eV": 0.32, "below_conduction_band_eV": 2.71}, {"charges": "0/-2", "above_valence_band_eV": 1.89, "below_conduction_band_eV": 1.14}]}}, "DD-RSH-CAM": {"method": {"name": "DD-RSH-CAM supercell at one k-point, with the atoms relaxed from where r²SCAN left them after a search in PBEsol, and corrected for its size, with r²SCAN's changes of energy in a larger supercell of 96 atoms", "program": "Our DFT code, after the semilocal runs in VASP 6.6.1, with our own scripts for the search, the relaxations and the size correction", "known_error": "As it's run here, against 9 measured levels of interstitials (all in Si or Ge), this method was 0.23 eV off on average, or 20% of the gap (54% at worst), and mostly too high, where guessing mid-gap is 26% off. Any that it didn't find in the gap (2) count as at its edge. That missed our pass mark, since it lacked over a fifth of the levels. It gave no value for 1 more. The tests of the method as it's run here weren't blind: the calculation, and our rules for which values count, were refined after results on those cases had been seen, though nothing was fitted to them."}, "values": {"host_band_gap_eV": 3.71, "stable_charges": [2, 1, 0, -2], "transition_levels": [{"charges": "+2/+1", "above_valence_band_eV": 0.45, "below_conduction_band_eV": 3.26}, {"charges": "+1/0", "above_valence_band_eV": 0.71, "below_conduction_band_eV": 2.99}, {"charges": "0/-2", "above_valence_band_eV": 2.25, "below_conduction_band_eV": 1.46}], "capture_of_a_carrier": {"charge_before": 1, "captures": "electron", "zero_phonon_line_eV": 2.99, "relaxation_energy_eV": 0.7, "mean_phonon_energy_meV": 69, "huang_rhys_factor": 10.2, "classical_barrier_to_nonradiative_capture_eV": 1.87, "emission_peak_if_radiative_eV": 2.29, "emission_width_at_300_K_eV": 0.56}}}}, "formation_energy_from_the_elements_in_mid_gap": {"about": "The guest comes from its element at 0 K, and any atom that it replaces returns to its own, so no compound limits their chemical potentials. The Fermi level is in the middle of HSE06's gap, and each method has its own lowest charge there. The elements have r²SCAN's structures and magnetic orders in each method, but for weak moments and moves worth under 0.05 eV, and any change that r²SCAN found in a larger supercell is added in each. Unless it's noted otherwise, the r²SCAN and rev-vdW-DF2 values are VASP's, shifted by our DFT code's difference from it on single points in r²SCAN. The HSE06 value comes from the same code and supercells as its levels, with no dispersion forces. The rev-vdW-DF2 value comes from single points in VASP on r²SCAN's structures and spins, at each charge within 0.5 eV of the lowest in r²SCAN. HSE06's and rev-vdW-DF2's formation energies haven't been checked against measurements.", "r²SCAN": {"program": "VASP, shifted towards our DFT code", "charge": 0, "energy_eV": 0.12}, "HSE06": {"program": "our DFT code", "charge": 0, "energy_eV": 0.29, "by_charge_with_fermi_level_at_valence_band_top_eV": {"+2": -0.13, "+1": -0.03, "0": 0.29, "−2": 4.08}}, "rev-vdW-DF2": {"program": "VASP, shifted towards our DFT code", "charge": 0, "energy_eV": 0.04}, "agreement": {"on_the_sign": "too near zero to tell", "spread_eV": 0.25, "spread_as_percent_of_the_mean_size": 167}}, "explaining_quantities": {"about": "These are for the first supercell, and the charges that came out stable, except those whose energy is only an estimate. Each functional relaxes from the last one's structure, and stops once it's predicted to gain under 8 meV more (16 in r²SCAN, after its first step), so distances may be a few hundredths of an Å off its own minimum, or still the last one's. One k-point can split bonds that should be equal, by as much as 6% for a soft centre in a narrow gap, and so a splitting of that size doesn't show a real distortion. A guest's move off its site may be false too. Orbitals are Kohn–Sham ones at the supercell's one k-point, which misses the band edges, and count from that functional's own valence-band top with no correction for the cell's charge, so they aren't transition levels. The nearest atoms needn't all be bonded.", "host_band_edges_on_r²SCAN's_structure_with_the_mean_potentials_aligned": {"r²SCAN": {"valence_band_top_eV": 0.0, "conduction_band_bottom_eV": 2.4}, "HSE06": {"valence_band_top_eV": -0.42, "conduction_band_bottom_eV": 2.62}}, "host_static_permittivity_in_r²SCAN_principal_values": [8.8, 8.8, 8.8], "r²SCAN": {"moments_and_shares": "within VASP's atomic spheres", "by_charge": {"+1": {"nearest_atoms_Å": {"S": [1.6, 3.31], "Zn": [2.08, 2.14]}, "largest_move_of_a_host_atom_Å": 0.62, "the_cell's_moment_μB": 1, "moment_on_the_guest_μB": 0.16, "highest_filled_orbital": {"eV": -0.53, "percent_on_the_guest": 1}, "lowest_empty_orbital": {"eV": 0.12, "percent_on_the_guest": 19}}, "0": {"nearest_atoms_Å": {"S": [1.67, 3.28], "Zn": [1.97, 2.04]}, "largest_move_of_a_host_atom_Å": 0.7, "the_cell's_moment_μB": 0, "highest_filled_orbital": {"eV": 0.12, "percent_on_the_guest": 16}, "lowest_empty_orbital": {"eV": 3.3, "percent_on_the_guest": 23}}, "-2": {"nearest_atoms_Å": {"Zn": [1.98, 1.98, 1.99, 1.99]}, "largest_move_of_a_host_atom_Å": 0.33, "the_cell's_moment_μB": 0, "highest_filled_orbital": {"eV": 0.32, "percent_on_the_guest": 28}, "lowest_empty_orbital": {"eV": 4.01, "percent_on_the_guest": 1}}}}, "HSE06": {"moments_and_shares": "Hirshfeld's and Voronoi's, in our DFT code", "by_charge": {"+2": {"nearest_atoms_Å": {"S": [1.58], "Zn": [2.09, 2.12], "Se": [3.01]}, "largest_move_of_a_host_atom_Å": 1.01, "the_cell's_moment_μB": 0, "highest_filled_orbital": {"eV": -0.45, "percent_on_the_guest": 4}, "lowest_empty_orbital": {"eV": 2.54, "percent_on_the_guest": 4}}, "+1": {"nearest_atoms_Å": {"S": [1.56, 3.34], "Zn": [2.11, 2.17]}, "largest_move_of_a_host_atom_Å": 0.63, "the_cell's_moment_μB": 1, "moment_on_the_guest_μB": 0.19, "highest_filled_orbital": {"eV": -0.57, "percent_on_the_guest": 1}, "lowest_empty_orbital": {"eV": 0.98, "percent_on_the_guest": 17}}, "0": {"nearest_atoms_Å": {"S": [1.66, 3.29], "Zn": [1.97, 2.04]}, "largest_move_of_a_host_atom_Å": 0.69, "the_cell's_moment_μB": 0, "highest_filled_orbital": {"eV": 0.08, "percent_on_the_guest": 12}, "lowest_empty_orbital": {"eV": 4.17, "percent_on_the_guest": 14}}, "-2": {"nearest_atoms_Å": {"Zn": [1.98, 1.98, 1.98, 1.98]}, "largest_move_of_a_host_atom_Å": 0.35, "the_cell's_moment_μB": 0, "highest_filled_orbital": {"eV": 0.21, "percent_on_the_guest": 19}, "lowest_empty_orbital": {"eV": 4.68, "percent_on_the_guest": 0}}}}, "DD-RSH-CAM": {"moments_and_shares": "Hirshfeld's and Voronoi's, in our DFT code", "by_charge": {"+2": {"nearest_atoms_Å": {"S": [1.56], "Zn": [2.07, 2.09], "Se": [2.99]}, "largest_move_of_a_host_atom_Å": 1.01, "the_cell's_moment_μB": 0, "highest_filled_orbital": {"eV": -0.43, "percent_on_the_guest": 4}, "lowest_empty_orbital": {"eV": 3.2, "percent_on_the_guest": 4}}, "+1": {"nearest_atoms_Å": {"S": [1.54, 3.35], "Zn": [2.09, 2.15]}, "largest_move_of_a_host_atom_Å": 0.62, "the_cell's_moment_μB": 1, "moment_on_the_guest_μB": 0.2, "highest_filled_orbital": {"eV": -0.56, "percent_on_the_guest": 0}, "lowest_empty_orbital": {"eV": 1.73, "percent_on_the_guest": 16}}, "0": {"nearest_atoms_Å": {"S": [1.63, 3.3], "Zn": [1.95, 2.02]}, "largest_move_of_a_host_atom_Å": 0.68, "the_cell's_moment_μB": 0, "highest_filled_orbital": {"eV": 0.16, "percent_on_the_guest": 11}, "lowest_empty_orbital": {"eV": 4.88, "percent_on_the_guest": 12}}, "-2": {"nearest_atoms_Å": {"Zn": [1.96, 1.96, 1.96, 1.96]}, "largest_move_of_a_host_atom_Å": 0.36, "the_cell's_moment_μB": 0, "highest_filled_orbital": {"eV": 0.15, "percent_on_the_guest": 14}, "lowest_empty_orbital": {"eV": 5.39, "percent_on_the_guest": 0}}}}}, "structure": {"host": {"relaxed_in": "r²SCAN", "relaxed_by": "our DFT code", "cell": {"a": 5.459}, "sites": [["Zn", "4e", 0.2564, 0.2564, 0.2564], ["Se", "1a", 0, 0, 0], ["S", "3c", 0, 0.5, 0.5]], "starting_structure": "an ordered model of a disordered alloy, made by putting other elements into a structure from the Materials Project or the Crystallography Open Database and relaxing it with the learned potential PET-OMat"}, "defect_in_r²SCAN": {"supercell_vectors_Å": [[-5.459, -5.459, 5.459], [-5.459, 5.459, 5.459], [-5.459, 0.0, -10.918]], "the_16_nearest_atoms_from_the_guest_by_charge_Å": {"+1": [["S", -0.18, -1.58, -0.18], ["Zn", 1.38, 0.69, 1.39], ["Zn", -1.42, 0.75, -1.41], ["S", -0.05, 1.82, 2.76], ["S", 2.76, 1.83, -0.04], ["S", 0.01, 1.83, -2.81], ["S", -2.82, 1.83, 0.01], ["Zn", 1.46, -2.62, -1.53], ["Zn", -1.55, -2.62, 1.45], ["Zn", -1.39, 3.12, 1.34], ["Zn", 1.33, 3.13, -1.37], ["Se", 2.62, -0.98, 2.62], ["Se", -2.67, -0.97, -2.65], ["Se", 2.66, -0.95, -2.72], ["Se", -2.71, -0.95, 2.68], ["Zn", 4.1, 0.39, -1.3]], "0": [["S", -0.27, -1.62, -0.29], ["Zn", 1.34, 0.59, 1.31], ["Zn", -1.37, 0.64, -1.37], ["S", -0.03, 1.79, 2.75], ["Zn", -1.42, -2.63, 1.41], ["S", 2.78, 1.8, -0.05], ["Zn", 1.43, -2.62, -1.44], ["S", 0.01, 1.78, -2.82], ["S", -2.82, 1.8, 0.0], ["Zn", -1.38, 3.08, 1.33], ["Zn", 1.35, 3.07, -1.4], ["Se", 2.63, -1.01, 2.61], ["Se", -2.68, -1.02, 2.66], ["Se", 2.67, -1.01, -2.72], ["Se", -2.7, -0.97, -2.71], ["Zn", -1.26, 0.34, 4.09]], "-2": [["Zn", -1.15, -1.16, -1.13], ["Zn", 1.13, -1.16, 1.14], ["Zn", -1.15, 1.13, 1.15], ["Zn", 1.15, 1.13, -1.15], ["S", -0.01, 2.93, 0.0], ["S", 0.01, -0.05, -2.94], ["S", -0.02, -0.04, 2.94], ["S", 2.95, -0.03, 0.01], ["S", -2.95, -0.03, 0.0], ["S", 0.0, -2.96, 0.0], ["Zn", -1.32, 1.3, -4.18], ["Se", 2.65, 2.64, -2.65], ["Zn", 1.32, 1.31, 4.19], ["Se", -2.65, 2.64, 2.65], ["Zn", 1.37, -4.16, -1.38], ["Zn", -1.34, 4.19, -1.34]]}}}, "notes": {"on all the methods": ["Charges from +4 to −2 were calculated, in a supercell of 48 atoms whose images lie 9.5 Å apart. There, at one mean-value k-point, away from Γ, VASP relaxed 133 defect structures with PBEsol, and then, with r²SCAN, the best at each charge that the defect held. A relaxation stops, often at its first step in the second functional, once it is predicted to gain under 4 meV more in the first or 8 meV in the second (16 after its first step), and that gain is counted. One that runs out of steps may have up to 50 meV left. The size correction (after Kumagai and Oba) uses a static permittivity of 8.8. Of the structures in PBEsol, 72 began from random places, at charges of +1, 0 and −2. An earlier best structure at each such charge was also relaxed further in PBEsol, towards a tolerance of 0.2 meV. Where PBEsol left other forms near the best there, the lowest few were relaxed in r²SCAN too. Last, twelve in PBEsol began from the best structure of a nearby charge, which led to a lower state at a charge of +2. That stage, with its finds carried to nearby charges, lowered the first supercell's own state by 0.96 eV at +2.", "Only its likeliest places and some random ones were calculated, so a lower one may have been missed.", "A guest that takes a host atom's site, and leaves that atom between the others, can count as this defect too, but the search often misses such forms. The values aren't compared with those of the two as separate defects, which may cost less.", "Only the nearest neighbours are listed, so longer bonds may be left out.", "Every value leaves out spin–orbit coupling, which in r²SCAN narrows the host's gap by 0.05 eV (2%).", "The host was relaxed with its symmetry kept. On a coarser k-mesh that both codes took, VASP's gap with the supercell's PAW files differs from our DFT code's in HSE06 by −0.020 eV (−0.7%), and in DD-RSH-CAM by −0.018 eV (−0.5%).", "DD-RSH-CAM's share of exact exchange comes from the electronic permittivity in r²SCAN, and wasn't made self-consistent. Fitted to the screening in the random-phase approximation on r²SCAN's bands, its inverse range is 1.28 Å⁻¹.", "The search can still miss a lower structure. In 91 settled defects of a random sample, twelve further random starting structures at each charge that they held lowered the least energy at some Fermi level by over 0.1 eV in 11, in r²SCAN's first supercell. The median of those falls was 0.4 eV (17% of the gap), and the largest 1.9 eV. Counting unstable charges too, 27 of 424 states fell by over 0.1 eV. This record's search had one more round than was tested there, and how often that still misses a structure wasn't measured.", "To scale any error here, 0.1 eV is 3.3% of this crystal's gap in HSE06. The tests and other runs of ours that the methods' notes cite mostly used earlier builds of the programs."], "on r²SCAN": ["Aligned by the mean electrostatic potential, HSE06's valence-band top lies 0.42 eV below r²SCAN's, and its conduction-band bottom 0.21 eV above r²SCAN's, whose gap is 2.40 eV with the supercell's settings. Unless it is said below, a deep level stays put while those edges move, so its depth changes by that edge's shift.", "With r²SCAN, VASP also relaxed the states that are stable or nearly so in a larger supercell, of 96 atoms whose images lie 13.4 Å apart, and corrected them likewise. That changed their energies by +0.11 eV at +2, +0.01 eV at +1, +0.01 eV at 0, −0.01 eV at −1 and −0.01 eV at −2. The results include those changes, while the structures and the relaxation that follows a capture are the first cell's. Any other charge takes the change of the nearest one that was repeated. Counting from the valence-band top, the first cell alone gave (+2/+1) at 0.00 eV; (+1/0) at 0.38 eV; (0/−2) at 1.80 eV.", "The level (0/−2) takes more than one electron at once (negative U), and there the charge −1 lies 0.50 eV higher with its hole self-trapped (and its self-interaction taken out).", "At a charge of −2, it has 4 Zn at 1.98 Å. At a charge of 0, it has 1 S at 1.67 Å and 1 Zn at 1.97 Å. At a charge of +1, with one unpaired electron and 73% of the atoms' spin on one S and one O, it has 1 S at 1.60 Å.", "At a charge of +2 it or the atoms near it can rearrange, but the best such structure that was found misses being stable by 0.10 eV where it comes nearest: it has 1 S at 1.59 Å, and one Se atom has moved 1.0 Å towards it, and one S and one Se have formed a bond of 2.30 Å.", "These energies put the crystal 8 meV per atom above its competing phases of other formulas, which is within the functional's error, so it is taken as level with them, which narrows the chemical potentials' range or fixes them. From its element at 0 K, whatever else that would form, it costs 1.86 eV less.", "Of that relaxation, 0.12 eV is the correction for the cell's size, mostly for the ions' polarisation beyond it. The motion and its forces are only those within the cell. By the forces that set off that motion, the phonons' mean energy is 56 meV, and so the Huang–Rhys factor is 7.0. That makes the band 0.35 eV wide at half its height in the cold, and 0.40 eV at 300 K. The two states' parabolas cross 3.2 eV up, which is the classical barrier to capture without light. Any error in HSE06's gap passes into these energies. Stiff modes rule the phonons' mean energy, so the Huang–Rhys factor is a lower bound. In our tests of an earlier version of this method in GaN, emission peaks were 0.15 to 0.9 eV too low, or 4 to 26% of its gap.", "With the Fermi level at the valence-band top, the formation energy is 4.11 eV at a charge of +4, 2.78 eV at +3 and 4.26 eV at −1. By these runs those charges are never stable, and in a larger cell the defect may not keep +4 and +3.", "O₂ is taken as no richer than at 1000 K and 1 bar, and all else is at 0 K. With the Fermi level less than 0.26 eV below the conduction-band bottom its energy is below zero, so it would form until it had pushed the Fermi level back.", "The level (+1/0) lies inside r²SCAN's own valence band, and would leave the gap if it moved with that edge to HSE06's. HSE06 often makes so wide a gap too narrow, by a few tenths of an eV or, in the widest, by over 2 eV, so levels may lie further from one edge or both than is given, and one just inside the true gap may be missed. The edges' error also passes into the formation energies of charged states, and of those with a shallow or localised carrier.", "The chemical potentials rest on energies at 0 K in r²SCAN, by our DFT code, of the elements, the host and any competing phases, each relaxed within its symmetry and searched for lower magnetic states in small cells. Those phases were picked from lists of known and predicted crystals by earlier calculations and learned potentials' estimates, so one may have been missed. Unmeasured cells that seem to be only the host with a little of the guest weren't counted."], "on HSE06": ["Our DFT code then relaxed the perfect cell and eight of the defect's structures in HSE06, on the same lattice. The perfect cell's atoms moved by up to 0.01 Å, which gained 0.00 eV, and the defect's structures were given the same moves beforehand. The valence-band top and the gap of 3.03 eV are HSE06's by our DFT code for the crystal's own cell, whose atoms were relaxed likewise, but on a k-mesh and with its symmetry kept. That hardly changed the gap.", "At each structure's end our DFT code searched for a lower electronic state, with the net spin free. The atoms were held in that search, so it can miss a state that is lower only once they have moved. For the states that count it found none more than 0.03 eV lower.", "With r²SCAN, VASP also relaxed the states that are stable or nearly so in a larger supercell, of 96 atoms whose images lie 13.4 Å apart, and corrected them likewise. That changed their energies by +0.11 eV at +2, +0.01 eV at +1, +0.01 eV at 0, −0.01 eV at −1 and −0.01 eV at −2. HSE06 wasn't run in that cell, and its energies at those charges are given the same changes. Any other charge takes the change of the nearest one that was repeated.", "It takes more than one electron at once (negative U), and there the charge −1 lies 0.86 eV higher.", "Counting from the valence-band top, the study from r²SCAN's energies, in the same gap, has (+1/0) at 0.39 eV; (0/−2) at 1.79 eV.", "At a charge of −2, it has 4 Zn at 1.98 Å. At a charge of 0, it has 1 S at 1.66 Å and 1 Zn at 1.97 Å. At a charge of +1, with one unpaired electron and 61% of the atoms' spin on one S, it has 1 S at 1.56 Å. At a charge of +2, it has 1 S at 1.58 Å, and one Se atom has moved 1.0 Å towards it, and one S and one Se have formed a bond of 2.26 Å.", "The defect's own relaxation in HSE06 gained 0.19 eV at +4, 0.21 eV at +3, 0.02 eV at +2, 0.05 eV at +1, 0.01 eV at 0, 0.06 eV at −1 and 0.02 eV at −2.", "Of that relaxation, 0.13 eV is the correction for the cell's size, mostly for the ions' polarisation beyond it. The motion and its forces are only those within the cell. By the forces that set off that motion, the phonons' mean energy is 65 meV, and so the Huang–Rhys factor is 9.5. That makes the band 0.47 eV wide at half its height in the cold, and 0.51 eV at 300 K. The two states' parabolas cross 1.8 eV up, which is the classical barrier to capture without light. Any error in HSE06's gap passes into these energies. Stiff modes rule the phonons' mean energy, so the Huang–Rhys factor is a lower bound. This hybrid's light, as it's calculated here, wasn't checked against measurement.", "That near the valence-band top, and at so high a charge, (+2/+1) may not lie in the gap at all, given the error of the correction for the cell's size.", "The charge +1 is stable by only 0.11 eV, which is within this method's error, so it may not be stable at all. HSE06 often makes so wide a gap too narrow, by a few tenths of an eV or, in the widest, by over 2 eV, so levels may lie further from one edge or both than is given, and one just inside the true gap may be missed.", "The search can miss holes that are trapped on separate anions, and the hybrid was given a further start for them only where its notes say so, on one choice of atoms. So a state with several holes may lie lower than any here, by some tenths of an eV or more, which would move or add levels on the valence band's side."], "on DD-RSH-CAM": ["Our DFT code then relaxed the perfect cell and eight of the defect's structures in DD-RSH-CAM, on the same lattice. The perfect cell's atoms moved by up to 0.01 Å, which gained 0.00 eV, and the defect's structures were given the same moves beforehand. The valence-band top and the gap of 3.71 eV are DD-RSH-CAM's by our DFT code for the crystal's own cell, whose atoms were relaxed likewise, but on a k-mesh and with its symmetry kept. That widened the gap by 0.01 eV. DD-RSH-CAM's share of exact exchange falls from 100% at short range to 18% at long range, which is the inverse of the crystal's electronic permittivity, and is half way between at 0.4 Å.", "At each structure's end our DFT code searched for a lower electronic state, with the net spin free. The atoms were held in that search, so it can miss a state that is lower only once they have moved. For the states that count it found none more than 0.03 eV lower.", "With r²SCAN, VASP also relaxed the states that are stable or nearly so in a larger supercell, of 96 atoms whose images lie 13.4 Å apart, and corrected them likewise. That changed their energies by +0.11 eV at +2, +0.01 eV at +1, +0.01 eV at 0, −0.01 eV at −1 and −0.01 eV at −2. DD-RSH-CAM wasn't run in that cell, and its energies at those charges are given the same changes. Any other charge takes the change of the nearest one that was repeated.", "It takes more than one electron at once (negative U), and there the charge −1 lies 0.71 eV higher.", "Counting from the valence-band top, the study from r²SCAN's energies, in HSE06's gap of 3.0 eV, has (+1/0) at 0.39 eV; (0/−2) at 1.79 eV.", "At a charge of −2, it has 4 Zn at 1.96 Å. At a charge of 0, it has 1 S at 1.63 Å and 1 Zn at 1.95 Å. At a charge of +1, with one unpaired electron and 63% of the atoms' spin on one S, it has 1 S at 1.54 Å. At a charge of +2, it has 1 S at 1.56 Å, and one Se atom has moved 1.0 Å towards it, and one S and one Se have formed a bond of 2.24 Å.", "The defect's own relaxation in DD-RSH-CAM gained 0.33 eV at +4, 0.33 eV at +3, 0.06 eV at +2, 0.09 eV at +1, 0.04 eV at 0, 0.18 eV at −1 and 0.04 eV at −2.", "At a charge of +1 the defect can capture an electron from the conduction-band bottom, which frees 2.99 eV. The atoms then move, by 3.2 amu^½ Å in mass-weighted distance, and give 0.70 eV to phonons, so the emission peaks at 2.29 eV. Of that relaxation, 0.14 eV is the correction for the cell's size, mostly for the ions' polarisation beyond it. The motion and its forces are only those within the cell. By the forces that set off that motion, the phonons' mean energy is 69 meV, and so the Huang–Rhys factor is 10. That makes the band 0.52 eV wide at half its height in the cold, and 0.56 eV at 300 K. The two states' parabolas cross 1.9 eV up, which is the classical barrier to capture without light. Any error in DD-RSH-CAM's gap passes into these energies. Stiff modes rule the phonons' mean energy, so the Huang–Rhys factor is a lower bound. This hybrid's light, as it's calculated here, wasn't checked against measurement.", "The search can miss holes that are trapped on separate anions, and the hybrid was given a further start for them only where its notes say so, on one choice of atoms. So a state with several holes may lie lower than any here, by some tenths of an eV or more, which would move or add levels on the valence band's side."]}, "run_times": ["HSE06 single point, with a search for lower states, in our DFT code, 2 runs (48 to 49 atoms): 307 to 503 s each on 8 vCPUs (Intel Xeon).", "HSE06 relaxation, with a search for lower states, in our DFT code, 10 runs (48 to 49 atoms): 136 to 2,092 s each on 8 vCPUs (AMD EPYC, Intel Xeon).", "HSE06 band edges of the host in our DFT code, 2 runs (8 atoms): 14 to 27 s each on 16 vCPUs (AMD EPYC, Intel Xeon).", "HSE06 relaxation of the host's own cell in our DFT code (8 atoms): 12 s on 8 vCPUs (AMD EPYC).", "DD-RSH-CAM single point, with a search for lower states, in our DFT code, 2 runs (48 to 49 atoms): 147 to 513 s each on 8 vCPUs (AMD EPYC, Intel Xeon).", "DD-RSH-CAM relaxation, with a search for lower states, in our DFT code, 10 runs (48 to 49 atoms): 238 to 2,090 s each on 8 vCPUs (AMD EPYC, Intel Xeon).", "DD-RSH-CAM band edges of the host in our DFT code, 2 runs (8 atoms): 21 to 25 s each on 16 vCPUs (AMD EPYC).", "DD-RSH-CAM relaxation of the host's own cell in our DFT code (8 atoms): 11 s on 8 vCPUs (AMD EPYC).", "HSE06 single point of a reference in our DFT code (2 atoms): 10 s on 8 vCPUs (AMD EPYC).", "r²SCAN single point, with a search for lower states, in our DFT code, 4 runs (48 to 49 atoms): 52 to 92 s each on 8 vCPUs (AMD EPYC, Intel Xeon).", "r²SCAN single point of a reference in our DFT code (2 atoms): 9 s on 8 vCPUs (AMD EPYC).", "G₀W₀ of the host in our DFT code (8 atoms): 11 s on 16 vCPUs (AMD EPYC).", "G₀W₀ of a doped supercell in our DFT code, 2 runs (49 atoms): 94 to 147 s each on 16 vCPUs (AMD EPYC)."]}